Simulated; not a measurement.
{"film": "amorphous In–Ga–Zn oxide (In:Ga:Zn = 10:1:1)", "defect": "one added H", "method": "Plane-wave PAW DFT in VASP 6.6.1, with the potentials In_d, Ga_d_GW, Zn, O and H, at 450 eV, in a periodic amorphous cell of about 72 metal atoms, made self-consistent at the one k-point (¼, ¼, ¼). Each run begins with a rough one in PBEsol, which in a charged cell gives a BRMIX warning, as it starts from neutral atoms. Every run is a single point at a structure that r²SCAN relaxed in our DFT code, in a cell that a learned potential had quenched. A defect's structure is a minimum from a search about one site. It needn't be the lowest there, nor its charge the stable one. The cell has one defect for about 100 O, and a uniform background cancels any charge. Its O are matched to the perfect film's by the least movement, which also names any vacant site, and a distance from the defect is from the nearest of that site and its H. r²SCAN and LAK are meta-GGAs, and HSE06 is a screened hybrid. A quadrupole coupling, as NMR sees it, is C_Q = eQV_zz/h, where V_zz is the largest principal value in size of the electric field gradient at the nucleus, with the atoms at rest and no spin. η is that tensor's asymmetry, from 0 to 1, and near 1 the sign of C_Q means little. Q is 2.85783 for ²H, −25.58 for ¹⁷O, 772 for ¹¹⁵In, 107 for ⁷¹Ga and 122 for ⁶⁷Zn, in mb (Pyykkö, Mol. Phys. 116, 1328, 2018), the last good to 8%. The cores are frozen, so their polarisation is left out. The atoms described are any H, any hydroxyl's O, the nearest metal to any H on metal and, where electrons are trapped, the nearby metal or pair of metals whose spheres gain most s electrons in r²SCAN. Beside an H, those must also match the metals that hold the electrons in our DFT code. If that leaves no O or no metal, the most changed one is added, which is that within 4 Å whose 1s level the defect moves most, up or down. In, Ga and Zn count as bonded to O within 2.65, 2.35 and 2.5 Å, and to H within 2.45, 2.2 and 2.25, and H to O within 1.3.", "film's_making": "The film is modelled by 7 cubic, periodic and stoichiometric cells of 177 atoms, with no surface and no hydrogen of their own. A learned potential cooled each from a melt, at 30 K/ps from 1,900 to 700 K, at no pressure. Most compositions were cooled more slowly, but those like this one then tend to crystallise. 1 more of this film's cells was dropped for beginning to crystallise. r²SCAN relaxed the cells to zero pressure, though a cube keeps a shear stress of about 1 GPa, and aged them: it put a vacancy (neutral, and +2) or a proton at each O, or a hydride beside each metal atom, relaxed, undid that and relaxed again, and kept any form that was over 0.04 eV lower with no O–O or metal–metal bond. A wider search can still find lower ones. A sputtered or ALD film isn't made so, and its structure may differ.", "known_errors": "Against PySCF's r²SCAN with all electrons in 11 small molecules, the gradients at In, Ga and Zn were on average 10 to 12% too small with the usual potentials, and 2 to 4% with semicore ones, which free the next s and p shells. With either they were about 4% too small at O, and 3% too large at H. In four cells of amorphous InGaZnO₄, semicore potentials raised In's by 10%, Ga's by 9% and Zn's by 4%. No value here is corrected for that. In five defects' cells with the usual potentials, a cutoff of 600 eV or four k-points moved an element's in r²SCAN by under 1% on average. No larger cell was tried, and no second code has repeated a film.", "lab_check": "Against seven measured couplings of Zn, Ga and O in crystalline oxides and hydroxides, r²SCAN's median miss was 20%, which misses our bar of 15%, LAK's 20% and HSE06's 18%. r²SCAN's were 20 to 26% too small at three Ga, 43% at the one Zn, and up to 17% too large at three O. With semicore potentials, which we tried afterwards, its median miss was 18%. We found none at In or H, or in a film.", "series": "Quadrupole couplings: added H atoms in amorphous In–Ga–Zn oxide (In:Ga:Zn = 10:1:1)", "cell": {"name": "cell 4, site 123", "atoms_with_no_defect": "In60 Ga6 Zn6 O105", "side_Å": 13.36, "film's_density_g/cm³": 6.57}, "charge": "−1", "hydrogen_is": "a hydroxyl", "atoms_within_4_Å_of_the_defect_or_described_below,_by_their_numbers_in_this_cell,_xyz_in_Å": "H 177: 0.00 0.00 0.00; O 123: -0.75 0.03 0.62; O 108: 1.88 1.35 -0.97; In 30: -1.35 2.11 0.45; O 125: -1.60 -0.93 -1.75; In 3: 0.51 0.14 2.54; O 92: 0.59 2.11 1.47; In 28: -2.37 -1.40 0.19; O 121: 1.43 -1.56 1.84; In 18: 0.44 -1.63 -2.25; O 173: 0.98 -2.83 -0.73; O 75: -1.22 2.39 -1.63; Zn 71: -2.01 0.80 -2.67; O 95: 1.38 -0.02 -3.16; In 2: 0.67 2.08 -2.70; O 106: -2.56 -1.26 2.30; In 56: 2.57 2.54 0.57; Zn 69: 3.11 0.46 -2.13; O 113: -1.75 -3.31 0.80; O 110: -1.13 0.88 3.56; O 155: -3.46 1.81 0.83; In 54: 2.67 4.00 -2.68", "about_this_form": ["In r²SCAN this form's highest filled level lies over the conduction edge or within 0.3 eV of it, so in a larger cell the band may take its electrons.", "Its H is bonded as at charge +1, and metals nearby trap the two further electrons. Except in Ga-rich films with no In, such forms nearly always lie over their site's form at +1 in HSE06, even with the Fermi level at the conduction edge."], "nuclei": [{"nucleus": "²H of atom 177", "is": "a hydroxyl's H", "neighbours_(and_how_many_O_each_metal_has)": "nearest O at 0.971 and 2.51 Å; its O has In at 2.17 Å (5 O), In at 2.20 Å (6 O), In at 2.31 Å (6 O)", "C_Q_MHz": {"r²SCAN": 0.285, "LAK": 0.286, "HSE06": 0.287}, "η": {"r²SCAN": 0.01, "LAK": 0.01, "HSE06": 0.01}}, {"nucleus": "¹⁷O of atom 123", "is": "a hydroxyl's O", "neighbours_(and_how_many_O_each_metal_has)": "In at 2.17 Å (5 O), In at 2.20 Å (6 O), In at 2.31 Å (6 O); H at 0.971 Å", "from_the_defect_Å": 0.97, "in_the_perfect_film": "In at 2.15 Å (5 O), In at 2.17 Å (5 O), In at 2.27 Å (5 O), In at 2.33 Å (5 O)", "moved_from_there_Å": 0.31, "in_the_perfect_film_in_r²SCAN": {"C_Q_MHz": -2.19, "η": 0.23}, "C_Q_MHz": {"r²SCAN": -6.61, "LAK": -6.92, "HSE06": -6.52}, "η": {"r²SCAN": 0.17, "LAK": 0.17, "HSE06": 0.16}}, {"nucleus": "¹¹⁵In of atom 2", "is": "a metal with a share of the trapped electrons", "neighbours": "O at 2.19, 2.23, 2.27, 2.34 and 2.53 Å; nearest metal In at 2.77 Å", "from_the_defect_Å": 3.47, "in_the_perfect_film": "O at 2.14, 2.20, 2.20, 2.21, 2.23 and 2.27 Å; nearest metal In at 3.00 Å", "moved_from_there_Å": 0.32, "s_electrons_gained_in_r²SCAN": 0.14, "in_the_perfect_film_in_r²SCAN": {"C_Q_MHz": 164, "η": 0.56}, "C_Q_MHz": {"r²SCAN": -170, "LAK": -182, "HSE06": -185}, "η": {"r²SCAN": 0.71, "LAK": 0.67, "HSE06": 0.75}}, {"nucleus": "¹¹⁵In of atom 54", "is": "a metal with a share of the trapped electrons", "neighbours": "O at 2.05, 2.10, 2.16 and 2.28 Å; nearest metal In at 2.77 Å", "from_the_defect_Å": 5.5, "in_the_perfect_film": "O at 2.05, 2.05, 2.07, 2.15 and 2.23 Å; nearest metal In at 3.00 Å", "moved_from_there_Å": 0.33, "s_electrons_gained_in_r²SCAN": 0.08, "in_the_perfect_film_in_r²SCAN": {"C_Q_MHz": 112, "η": 0.58}, "C_Q_MHz": {"r²SCAN": -131, "LAK": -151, "HSE06": -156}, "η": {"r²SCAN": 0.33, "LAK": 0.29, "HSE06": 0.28}}], "other_atoms_within_4_Å": {"columns": "the atom (and its neighbours), its distance from the defect in Å, C_Q in MHz in the perfect film in r²SCAN, the same here in r²SCAN, LAK and HSE06, and η here in r²SCAN", "rows": ["O 108 (In2Zn, was In3Zn) 2.51 -2.81 3.00 2.81 3.64 0.42", "In 30 (5 O) 2.55 -152 135 132 140 0.74", "O 125 (In2Zn2) 2.55 -1.79 1.71 1.64 1.79 0.29", "In 3 (6 O, was 5 O) 2.60 -340 -337 -335 -357 0.44", "O 92 (In4) 2.64 1.35 1.32 1.25 1.46 0.70", "In 28 (6 O, was 5 O) 2.76 189 152 153 159 0.96", "O 121 (In3) 2.81 5.01 4.99 4.75 5.13 0.43", "In 18 (5 O) 2.81 174 -343 -341 -363 0.63", "O 173 (In3) 3.09 6.56 6.08 5.66 6.35 0.54", "O 75 (In3Zn) 3.14 1.68 2.12 2.01 2.34 0.78", "Zn 71 (4 O) 3.44 -18.8 -17.4 -17.7 -18.0 0.91", "O 95 (In3Zn) 3.44 -2.71 -2.91 -2.78 -3.04 0.81", "O 106 (In3) 3.66 4.52 4.75 4.38 5.02 0.39", "In 56 (6 O) 3.66 202 -199 -200 -212 0.98", "Zn 69 (4 O) 3.80 25.8 -24.1 -24.4 -25.9 0.83", "O 113 (In3Ga) 3.83 2.02 2.38 2.26 2.51 0.88", "O 110 (In3) 3.84 4.84 4.70 4.34 4.95 0.32", "O 155 (In3) 3.99 4.57 3.60 3.33 3.87 0.25"]}, "run_times": ["r²SCAN ground state, with core levels and field gradients, in VASP, 2 runs (177 to 178 atoms): 508 to 661 s each on 16 vCPUs (AMD EPYC, Intel Xeon).", "LAK ground state, with core levels and field gradients, in VASP (178 atoms): 932 s on 16 vCPUs (AMD EPYC).", "HSE06 ground state, with core levels and field gradients, in VASP (178 atoms): 3,615 s on 16 vCPUs (AMD EPYC)."]}